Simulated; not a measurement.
{"property": "adsorption energy beyond DFT", "adsorbate": "TiCl4", "adsorbate_name": "titanium tetrachloride", "adsorbate_formula": "Cl4Ti", "surface": "TiN(111), with a full layer of O in the places of the next N", "series": ["Adsorption of the compounds MCl4 on TiN(111), with a full layer of O in the places of the next N, changing the central atom M", "Adsorption of TiCl4 on TiN(111), changing how the surface is ended"], "definition": "The energy of the slab with one adsorbate, less those of the relaxed clean slab and the free adsorbate, so that a negative one means binding. It has no zero-point, thermal or spin–orbit term.", "slab": "The slab was cut from the bulk crystal, with 7 atomic layers, of which 4 are Ti. The lowest 3 are held at the bulk's places. A held layer of O covers its back. Its cell has 48 Ti, 36 N and 24 O, and one adsorbate on one side, which is 1.08 per nm².", "structures": "A value beyond DFT is from single points in our DFT code on r²SCAN+rVV10's lattice and structures, and not at its own minimum. The structure with the adsorbate is the lowest found in which it stays whole, from poses that learned potentials proposed. No atom of it is within bonding distance of the surface, and it has no ordinary hydrogen bond.", "methods": {"RPA": "Exact exchange and the RPA's correlation on PBEsol's orbitals, with PAW, cutoffs of 570 eV for the orbitals and 200 eV for the response, and our DFT code's own corrections for that cutoff and for the mesh. It takes the whole slab, without spin, in a cell 28 Å high, with a shifted 2×2 mesh, and the free adsorbate in a box. The slab has Fermi–Dirac smearing of 0.1 eV.", "the functionals": "Plane-wave PAW DFT in our DFT code, with a dipole correction and Gaussian smearing of 0.2 eV, extrapolated to none. r²SCAN+rVV10 relaxed the slabs at a cutoff of 570 eV with a shifted 2×2 mesh, and their energies are single points with a shifted 3×3 mesh. rev-vdW-DF2 and vdW-DF2 each relaxed the lowest structure and its references again, with no search of its own (so a looser form may be lower in it) and with the slab scaled to its own lattice, at 510 eV (570 for vdW-DF2). VASP 6.6.1 repeated the main single points at 600 eV, from two starts of the spins and with a free moment. In at least one of VASP's single points the second start didn't finish, so the first was taken. The free adsorbate is in a box, at Γ with 0.01 eV of smearing. Our DFT code's cutoffs are the middle of a smooth edge, and its single points have its search for lower electronic states. The slab's runs have no spin, and that with the adsorbate was tested for a magnetic state."}, "known_errors": {"beyond DFT": "This sort of face and adsorbate is unchecked against measurements. In tests of convergence alone, a finer mesh or a higher response cutoff moved the RPA by 0.01 eV (1%) on average.", "the functionals": "This sort of face wasn't checked against measurements. On others r²SCAN+rVV10 mostly bound small adsorbates too strongly, with mean errors of 23% for atoms, radicals and CO on bare metals, 31% for other molecules there and 41% on bare conducting compounds. Against the RPA on its own structures, on Cu, Ru, Mo and TiN, r²SCAN+rVV10 bound molecules more strongly by 0.42 eV on average (44%, in 38 cases), and atoms and radicals by 0.45 eV (12%, in 17). rev-vdW-DF2 did so by 21% and 13%. In 70 random cases, two searches that were at least as thorough as this one differed by over 0.05 eV in five (by up to 1.2 eV, or about 50%), and in a sixth only one of them found a minimum with the molecule whole. So a lower structure is missed in a few per cent or more. In 25 cases, 1.3 to 2 times the area moved the energy by 0.02 eV on average (1%), and 0.19 at most. On ten metallic faces two more held layers moved CO's and O's energies by 0.06 eV on average (2%), and by 0.13 at most."}, "notes": ["The full, ordered layer is an idealised ending."], "adsorption_energy_eV": {"RPA": -0.41, "r²SCAN+rVV10": -0.45, "rev-vdW-DF2": -0.38, "vdW-DF2": -0.42}, "agreement": "All the methods agree on the sign.", "structure": {"about": "In Å, from the slab's nearest atom, with z along the outward normal.", "cell_ang": [[10.347, 0.0, 0.0], [-5.174, 8.961, 0.0], [0.0, 0.0, 30.0]], "adsorbate": ["Ti -2.58 -1.47 3.62", "Cl -4.64 -1.47 2.93", "Cl -1.55 0.32 2.92", "Cl -1.55 -3.25 2.93", "Cl -2.57 -1.46 5.79"], "nearest_atoms_of_the_slab": ["O 0.00 0.00 0.00", "O -2.59 1.50 0.00", "O 0.00 -2.99 0.00", "O -5.18 0.00 0.00", "O -5.18 -2.99 0.00", "O -2.59 -4.48 0.00", "O -2.59 -1.49 0.01", "Ti -1.72 0.01 -0.93", "Ti -1.72 -2.98 -0.92", "Ti -4.31 -1.48 -0.92"]}, "run_times": ["the RPA on PBEsol's orbitals, in our DFT code, 2 runs (108 to 113 atoms): 216 to 220 s each on one H200.", "the RPA on PBEsol's orbitals, for the free adsorbate, in our DFT code (5 atoms): 21 s on one H200."]}